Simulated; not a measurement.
{"material": "Pm-3m TmAu(110) on Pm-3m LaPd₃(110)", "family": "joints between two conductors", "design": {"substrate": "LaPd3", "film": "TmAu", "fit": 1}, "method": "One abrupt interface between two stoichiometric slabs in vacuum, at 0 K, with the film strained to the substrate. Indices are on the axes of each space group's standard setting. Each crystal was relaxed beforehand in r²SCAN+rVV10 in VASP. The learned potential PET-MAD ranked its faces and endings, and with D3 chose the arrangement, and but for magnetic metals and some other magnets set the film's thinning and inner displacements and each slab's far face, which DFT holds as they are. r²SCAN+rVV10 in our DFT code (PAW, 480 eV, dipole correction) relaxed up to 6 Å on each side of the interface, and the same atoms of each slab alone, for up to three pairs of endings. The values are those of the pair with the highest work of separation less the cost of its two cuts, which is the potential's less what the bare slabs gain in DFT.", "check_against_measurements": {"summary": "The works were compared with published values for 30 pairs. The 6 pairs of solid elements, whose values rest on estimated surface energies, were 0.27 J/m² off (root mean square), but the 24 of a metal on a carbide, nitride or boride, mostly measured as liquid drops and then raised by 28% (the median by which the solid metals' calculated surface energies exceed their liquids' measured surface tensions), were 1.3 J/m² too high on average, and their differences hardly beat predicting none (1.15 against 1.26 J/m²). The work functions of 41 faces, nearly all of elements, were 0.31 eV off, and 0.11 eV too low on average. Works between other compounds, and the distance, are unchecked. About a fifth of the library was added after this comparison: most of its magnets, ordered alloys and semimetals, every crystal of over 24 atoms, and those with Pr, Nd or a noble gas.", "properties": {"work of separation": {"bar": "missed, with an error in a change of 1.18 J/m², against a bar of 0.45 and 1.44 for predicting no change", "least_change_taken_as_resolved": "1.45 J/m²"}, "contact potential": {"bar": "missed, with an error in a change of 0.41 eV, against a bar of 0.30 and 0.82 for predicting no change", "least_change_taken_as_resolved": "0.45 eV"}}}, "known_limit": "Where our DFT code holds a lanthanide's 4f shell in the core, it uses pslibrary's PAW files with an added f projector. That projector was set by agreement with VASP, so a repeat in VASP isn't wholly independent.", "warnings": ["The 4f electrons of Tm are held in the core, as for a trivalent atom, by pslibrary's PAW files with an added f projector that was set by agreement with VASP.", "Nothing tests how far the two crystals would react in time, or whether this interface could be grown. Other faces, endings or oxygen contents can give very different values."], "caution": "Some of these results are doubtful; see the notes after them.", "substrate": {"formula": "LaPd3", "space_group": "Pm-3m", "lattice_lengths_A": [4.184, 4.184, 4.184], "face": "(110)", "cells_in_the_ending": 1, "outer_planes_before_relaxing": "Pd₂, LaPd at 1.5 Å, Pd₂ at 3.0 Å", "on_the_relaxed_bare_face": "each element's outermost atom lies at a depth of 0.0 Å for Pd and 1.1 Å for La", "bare_work_function_eV": 4.23}, "film": {"formula": "TmAu", "space_group": "Pm-3m", "lattice_lengths_A": [3.51, 3.51, 3.51], "face": "(110)", "cells_in_the_ending": 1, "outer_planes_before_relaxing": "TmAu, TmAu at 2.5 Å", "on_the_relaxed_bare_face": "each element's outermost atom lies at a depth of 0.0 Å for Tm and 0.3 Å for Au", "note": "The lattice lengths are the unstrained crystal's, and the bare levels the strained film's.", "bare_work_function_eV": 3.58}, "fit": "3 cells of TmAu(110) on 2 of LaPd₃(110), with [1-11] along [1-10], in 49.5 Å² and 62 atoms; the film is strained by −2.7% and −2.7% in the plane and +2.9% along its normal", "values": {"work_of_separation_J_per_m2": 3.24, "shortest_distance_across_A": 2.58, "contact_potential_eV": -0.65}, "standard_errors": {}, "definitions": {"work_of_separation_J_per_m2": "The energy to part the interface into two relaxed slabs, with the film still strained.", "shortest_distance_across_A": "The shortest distance between an atom of the substrate and one of the film.", "contact_potential_eV": "The film's work function less the substrate's, on the bare faces that join."}, "search": ["the learned potential PET-MAD, with D3's dispersion, relaxed 30 placings of 3 pairs of endings, and has a work of separation of 3.24 J/m² for this one", "LaPd₃ ends, before relaxing and in one cell of its face, in Pd₂, LaPd at 1.5 Å, Pd₂ at 3.0 Å", "TmAu ends, before relaxing and in one cell of its face, in TmAu, TmAu at 2.5 Å", "the potential has no spin, and was given Y in place of Tm"], "other_endings": ["in the same DFT with LaPd₃ ending in Pd, LaPd at 1.5 Å, Pd₂ at 3.0 Å (the cut goes through a plane of Pd₂, and leaves it partly filled, with Pd), which ranks 0.73 J/m² behind: contact potential +0.08 eV and work of separation 2.50 J/m², with a bare work function of 3.50 eV for LaPd₃ and Au–Pd nearest across (its joined cell's furthest atom, of Pd, moved 0.70 Å; less sure, for a slab that may have changed form)", "in the same DFT with LaPd₃ ending in LaPd, Pd₂ at 1.5 Å, LaPd at 3.0 Å, which ranks 1.25 J/m² behind: contact potential +0.89 eV and work of separation 1.99 J/m², with a bare work function of 2.69 eV for LaPd₃ and Au–Pd nearest across (its joined cell's furthest atom, of Tm, moved 1.63 Å; less sure, for a rearranged joined cell and a slab that may have changed form)"], "bonding": "shortest distance across 2.58 Å (Tm–Pd, the film's atom first); contacts within 1.17 times their covalent radii and 0.7 Å of both atoms' shortest: Tm–Pd 22.2 per nm² at 2.58–3.30 Å, Au–Pd 10.1 per nm² at 2.71–2.93 Å", "structure": {"cell_A": [[0.0, 5.917, 0.0], [-8.368, 0.0, 0.0], [0.0, 0.0, 38.4]], "symbols": "La Pd Pd Pd La Pd Pd Pd La Pd Pd Pd La Pd Pd Pd La Pd Pd Pd La Pd Pd Pd La Pd Pd Pd La Pd Pd Pd Tm Au Tm Au Tm Au Tm Au Tm Au Tm Au Tm Au Tm Au Tm Au Tm Au Tm Au Tm Au Tm Au Tm Au Tm Au", "substrate_atoms": 32, "positions_from_the_learned_potential_A": [[-4.18, 0.01, 7.6], [-4.18, 2.96, 7.82], [-2.09, 1.43, 9.02], [-2.09, 4.49, 9.02], [-4.19, 2.96, 10.62], [-4.18, 0.0, 10.5], [-2.09, 4.45, 12.05], [-2.09, 1.47, 12.05], [-4.18, 0.01, 13.52], [-4.19, 2.95, 13.55], [-2.09, 1.48, 15.01], [-2.09, 4.39, 14.9], [-4.23, 2.95, 16.55], [-4.24, 0.07, 16.5], [-2.17, 4.61, 17.62], [-1.91, 1.48, 17.89], [-8.36, 0.01, 7.6], [-8.37, 2.96, 7.82], [-6.27, 1.43, 9.02], [-6.27, 4.49, 9.02], [-0.0, 2.96, 10.62], [-8.36, 0.0, 10.5], [-6.28, 4.45, 12.05], [-6.28, 1.47, 12.05], [-0.0, 5.91, 13.53], [-8.35, 2.95, 13.54], [-6.28, 1.49, 15.0], [-6.26, 4.44, 15.0], [-8.3, 2.94, 16.49], [-8.34, 5.89, 16.5], [-6.27, 4.58, 17.95], [-6.32, 1.33, 17.99], [-6.39, 2.97, 30.8], [-6.39, 0.01, 30.4], [-4.99, 4.93, 27.96], [-7.78, 3.95, 28.28], [-6.38, 2.96, 25.38], [-6.38, 0.0, 25.38], [-4.77, 4.99, 22.82], [-7.78, 3.91, 22.56], [-5.97, 2.99, 20.24], [-6.32, 0.04, 20.59], [-0.81, 4.94, 30.8], [-0.81, 1.98, 30.4], [-7.78, 0.99, 27.96], [-2.2, 0.01, 28.28], [-0.8, 4.94, 25.38], [-0.8, 1.98, 25.38], [-7.8, 0.95, 22.85], [-2.0, 5.65, 22.03], [-0.4, 5.08, 19.52], [-0.44, 2.05, 20.25], [-3.6, 0.99, 30.8], [-3.6, 3.95, 30.4], [-2.2, 2.96, 27.96], [-4.99, 1.98, 28.28], [-3.59, 0.99, 25.38], [-3.59, 3.95, 25.38], [-2.22, 2.71, 22.55], [-5.06, 2.02, 22.96], [-3.76, 0.26, 19.44], [-3.1, 3.29, 19.86]], "relaxed_positions_A": [[-4.18, 0.01, 7.6], [-4.18, 2.96, 7.82], [-2.09, 1.43, 9.02], [-2.09, 4.49, 9.02], [-4.19, 2.96, 10.62], [-4.18, 0.0, 10.5], [-2.09, 4.45, 12.05], [-2.09, 1.47, 12.05], [-4.18, 0.01, 13.51], [-4.19, 2.96, 13.55], [-2.09, 1.48, 15.02], [-2.09, 4.41, 14.95], [-4.22, 2.96, 16.51], [-4.17, 0.06, 16.52], [-2.15, 4.56, 17.7], [-1.97, 1.45, 17.91], [-8.36, 0.01, 7.6], [-8.37, 2.96, 7.82], [-6.27, 1.43, 9.02], [-6.27, 4.49, 9.02], [-0.0, 2.96, 10.62], [-8.36, 0.0, 10.5], [-6.28, 4.45, 12.05], [-6.28, 1.47, 12.05], [0.0, 5.92, 13.52], [-8.36, 2.95, 13.54], [-6.27, 1.48, 15.01], [-6.27, 4.45, 15.01], [-8.32, 2.94, 16.48], [-8.37, 5.89, 16.54], [-6.27, 4.61, 17.9], [-6.29, 1.33, 17.92], [-6.36, 2.89, 30.48], [-6.36, -0.07, 30.08], [-4.96, 4.86, 27.64], [-7.76, 3.88, 27.95], [-6.35, 2.89, 25.06], [-6.35, -0.07, 25.06], [-4.84, 4.87, 22.61], [-7.84, 3.94, 22.44], [-6.09, 2.98, 20.07], [-6.32, 0.02, 20.46], [-0.78, 4.86, 30.48], [-0.78, 1.9, 30.08], [-7.75, 0.92, 27.64], [-2.18, -0.07, 27.95], [-0.77, 4.86, 25.06], [-0.77, 1.9, 25.06], [-7.79, 0.97, 22.62], [-2.06, 5.7, 22.16], [-0.47, 5.21, 19.55], [-0.49, 2.21, 20.12], [-3.57, 0.92, 30.48], [-3.57, 3.88, 30.08], [-2.18, 2.89, 27.64], [-4.97, 1.9, 27.95], [-3.56, 0.92, 25.06], [-3.56, 3.88, 25.06], [-2.21, 2.78, 22.38], [-5.01, 1.93, 22.7], [-3.8, 0.28, 19.39], [-3.28, 3.26, 19.8]], "largest_force_eV_per_A": 0.049}, "notes_on_the_results": {"warnings": ["In the joined cell, through much of the slab of TmAu, some distances between neighbours have changed by about 0.3 Å beyond any strain, so it may no longer have the structure that is named."]}, "run_times": ["structure search with the learned potential PET-MAD and D3 (62 atoms): 193 s on 16 vCPUs (AMD EPYC).", "r²SCAN+rVV10 relaxation of a slab in our DFT code, 7 runs (30 to 62 atoms): 33 to 194 s each on 16 vCPUs (AMD EPYC).", "r²SCAN+rVV10 single point of a slab in our DFT code, 7 runs (30 to 62 atoms): 18 to 296 s each on 16 vCPUs (AMD EPYC, Intel Xeon)."]}